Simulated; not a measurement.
{"formula": "Ce3Al", "space_group": "P6_3/mmc", "property": "sound speeds, the Debye temperature, and rough estimates of the thermal conductivity", "method": {"name": "Christoffel's equation for sound, starting from the crystal as relaxed in vdW-DF2", "program": "VASP 6.6.1", "in_general": "The elastic constants, from strained cells in the ground state's own method, give the speeds and the Debye temperature. Cahill's model gives the conductivity of a glass, and Slack's formula a rough one for the crystal, with no scattering calculated and the anharmonicity guessed from Poisson's ratio. In our test on 51 measured crystals, with r²SCAN's elastic constants, Slack's was typically off by a factor of 2.6, either way. The ground state's own program gives the stresses. Our own scripts fit the elastic constants to them, and apply the published formulas."}, "values": {"longitudinal_sound_speed_of_a_polycrystal_in_km/s": null, "shear_sound_speed_of_a_polycrystal_in_km/s": null, "Debye_mean_of_the_sound_speeds_in_km/s": null, "highest_sound_speed_in_any_direction_in_km/s": null, "lowest_sound_speed_in_any_direction_in_km/s": null, "acoustic_impedance_of_a_polycrystal_in_MRayl": null, "Debye_temperature_from_the_elastic_constants_in_K": null, "least_lattice_thermal_conductivity_at_300_K_by_Cahill's_model_in_W/(m_K)": null, "lattice_thermal_conductivity_at_300_K_by_Slack's_formula_in_W/(m_K)": null}, "structure": {"cell": {"a": 7.026, "c": 5.554}, "sites": [["Ce", "6h", 0.8228, 0.6456, 0.25], ["Al", "2c", "1/3", "2/3", 0.25]], "relaxed_in": "vdW-DF2", "starting_structure": "a measured one from the Crystallography Open Database"}, "notes_on_the_results": {"notes": ["Sound, from the elastic constants by VASP's vdW-DF2: not settled, since a strained cell's calculation failed."]}, "run_times": {"this_calculation": ["The learned potential PET-OMat, finite-difference Hessian to precondition DFT's relaxation, 4 runs (8 atoms): 9 to 11 s each on 4 vCPUs (AMD EPYC), summing to 41 s.", "VASP, vdW-DF2 relaxation in a fixed cell for the elastic constants, 3 runs (8 atoms, 1,200 k-points, spin-polarised): from 21 min (3 steps) to 5.9 h (6 steps) on 16 vCPUs (AMD EPYC), summing to 6.7 h.", "VASP, vdW-DF2 relaxation in a fixed cell for the elastic constants, unfinished (8 atoms, 1,200 k-points, spin-polarised): 6.0 h on 16 vCPUs (AMD EPYC).", "Together these used 203 vCPU-hours."]}}